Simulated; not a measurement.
{"formula": "Tb3ONSe2", "space_group": "C2/m", "property": "infrared spectrum", "method": {"name": "r²SCAN, from the harmonic vibrations at Γ and the Born charges", "program": "our DFT code", "known_error": "In our tests of r²SCAN on 200 measured infrared and Raman lines of 41 crystals, half of the frequencies were within 1.6% and nine in ten within 7%, soft ones worst, but no intensity was compared with a measurement; none of those tests used our PAW files with 4f in the core."}, "notes": ["By symmetry, the optical modes are 14Ag + 7Bg, seen in Raman spectra alone; and 6Au + 12Bu, seen in infrared spectra alone.", "Only a few kinds of bond are examined in naming a mode's motion, so it may also stretch others.", "The lines are at their harmonic, transverse frequencies. Stability away from Γ wasn't calculated. Intensities are areas, averaged over directions and for a mole of the formula as it's written. A relative one has the largest as 100, and is null where symmetry forbids the line. Brackets give the direction of the field that is absorbed. Only the main shares of the kinetic energy are given.", "The remaining notes are on the crystal's structure and ground state.", "Tb is calculated as trivalent, with its 4f electrons held in the core, so their moment and levels are left out. Its PAW file is pslibrary's, regenerated with an added f projector that was set by agreement with VASP.", "Tb's filled 4f level can really lie above the anions' bands, and narrow the gap greatly.", "The gap in r²SCAN is usually too narrow, unless a real 4f level lies inside it."], "caution": "Some of these results are doubtful; see the notes after them.", "structure": {"cell": {"a": 15.548, "b": 3.914, "c": 9.753, "beta": 98.17}, "sites": [["Tb", "4i", 0.0476, 0, 0.2586], ["Tb", "4i", 0.1943, 0, 0.675], ["Tb", "4i", 0.3926, 0, 0.0555], ["O", "4i", 0.4627, 0, 0.8623], ["N", "4i", 0.0952, 0, 0.811], ["Se", "4i", 0.2141, 0, 0.1497], ["Se", "4i", 0.3702, 0, 0.5289]], "relaxed_in": "r²SCAN", "starting_structure": "a calculated one from the Materials Project"}, "values": {"infrared_active_lines": 18, "strongest_line_cm-1": 361, "its_intensity_km_per_mol": 1339, "total_intensity_km_per_mol": 5532, "highest_polar_longitudinal_frequency_cm-1": 672, "lines": [{"frequency_cm-1": 59, "symmetry": "Bu (⊥ b)", "relative_intensity": 4, "raman_active": false, "kinetic_energy": "Se 87%"}, {"frequency_cm-1": 60, "symmetry": "Ag", "relative_intensity": null, "raman_active": true, "kinetic_energy": "Tb 76%, Se 20%"}, {"frequency_cm-1": 70, "symmetry": "Bg", "relative_intensity": null, "raman_active": true, "kinetic_energy": "Tb 88%"}, {"frequency_cm-1": 74, "symmetry": "Bg", "relative_intensity": null, "raman_active": true, "kinetic_energy": "Tb 72%, Se 26%"}, {"frequency_cm-1": 80, "symmetry": "Ag", "relative_intensity": null, "raman_active": true, "kinetic_energy": "Tb 72%, Se 27%"}, {"frequency_cm-1": 84, "symmetry": "Au (∥ b)", "relative_intensity": 1, "raman_active": false, "kinetic_energy": "Tb 85%"}, {"frequency_cm-1": 85, "symmetry": "Ag", "relative_intensity": null, "raman_active": true, "kinetic_energy": "Tb 59%, Se 39%"}, {"frequency_cm-1": 104, "symmetry": "Ag", "relative_intensity": null, "raman_active": true, "kinetic_energy": "Tb 56%, Se 43%"}, {"frequency_cm-1": 105, "symmetry": "Bu (⊥ b)", "relative_intensity": 0, "raman_active": false, "kinetic_energy": "Tb 86%"}, {"frequency_cm-1": 113, "symmetry": "Bg", "relative_intensity": null, "raman_active": true, "kinetic_energy": "Tb 91%"}, {"frequency_cm-1": 117, "symmetry": "Au (∥ b)", "relative_intensity": 0, "raman_active": false, "kinetic_energy": "Tb 84%, Se 16%"}, {"frequency_cm-1": 123, "symmetry": "Ag", "relative_intensity": null, "raman_active": true, "kinetic_energy": "Tb 68%, Se 30%"}, {"frequency_cm-1": 124, "symmetry": "Bu (⊥ b)", "relative_intensity": 4, "raman_active": false, "kinetic_energy": "Tb 68%, Se 30%"}, {"frequency_cm-1": 139, "symmetry": "Bu (⊥ b)", "relative_intensity": 2, "raman_active": false, "kinetic_energy": "Tb 81%, Se 17%"}, {"frequency_cm-1": 143, "symmetry": "Bg", "relative_intensity": null, "raman_active": true, "kinetic_energy": "Se 88%"}, {"frequency_cm-1": 145, "symmetry": "Au (∥ b)", "relative_intensity": 3, "raman_active": false, "kinetic_energy": "Se 81%, Tb 19%"}, {"frequency_cm-1": 150, "symmetry": "Au (∥ b)", "relative_intensity": 20, "raman_active": false, "kinetic_energy": "Se 66%, Tb 34%"}, {"frequency_cm-1": 152, "symmetry": "Bu (⊥ b)", "relative_intensity": 4, "raman_active": false, "kinetic_energy": "Se 57%, Tb 43%"}, {"frequency_cm-1": 156, "symmetry": "Bg", "relative_intensity": null, "raman_active": true, "kinetic_energy": "Se 70%, Tb 30%"}, {"frequency_cm-1": 159, "symmetry": "Ag", "relative_intensity": null, "raman_active": true, "kinetic_energy": "Se 71%, Tb 28%"}, {"frequency_cm-1": 171, "symmetry": "Ag", "relative_intensity": null, "raman_active": true, "kinetic_energy": "Tb 54%, Se 46%"}, {"frequency_cm-1": 172, "symmetry": "Bu (⊥ b)", "relative_intensity": 6, "raman_active": false, "kinetic_energy": "Se 63%, Tb 37%"}, {"frequency_cm-1": 177, "symmetry": "Ag", "relative_intensity": null, "raman_active": true, "kinetic_energy": "Se 75%, Tb 24%"}, {"frequency_cm-1": 182, "symmetry": "Bu (⊥ b)", "relative_intensity": 25, "raman_active": false, "kinetic_energy": "Se 50%, Tb 49%"}, {"frequency_cm-1": 183, "symmetry": "Ag", "relative_intensity": null, "raman_active": true, "kinetic_energy": "Tb 83%, Se 16%"}, {"frequency_cm-1": 193, "symmetry": "Ag", "relative_intensity": null, "raman_active": true, "kinetic_energy": "Tb 70%, Se 30%"}, {"frequency_cm-1": 205, "symmetry": "Bu (⊥ b)", "relative_intensity": 5, "raman_active": false, "kinetic_energy": "Tb 67%, Se 31%"}, {"frequency_cm-1": 329, "symmetry": "Bg", "relative_intensity": null, "raman_active": true, "kinetic_energy": "O 68%, N 26%", "motion": "stretches Tb–O"}, {"frequency_cm-1": 361, "symmetry": "Au (∥ b)", "relative_intensity": 100, "raman_active": false, "kinetic_energy": "O 61%, N 32%", "motion": "stretches Tb–O"}, {"frequency_cm-1": 374, "symmetry": "Bu (⊥ b)", "relative_intensity": 6, "raman_active": false, "kinetic_energy": "O 82%", "motion": "stretches Tb–O"}, {"frequency_cm-1": 395, "symmetry": "Ag", "relative_intensity": null, "raman_active": true, "kinetic_energy": "O 89%", "motion": "stretches Tb–O"}, {"frequency_cm-1": 426, "symmetry": "Ag", "relative_intensity": null, "raman_active": true, "kinetic_energy": "N 49%, O 48%", "motion": "stretches Tb–O and Tb–N"}, {"frequency_cm-1": 429, "symmetry": "Bu (⊥ b)", "relative_intensity": 85, "raman_active": false, "kinetic_energy": "O 73%, N 21%", "motion": "stretches Tb–O"}, {"frequency_cm-1": 431, "symmetry": "Au (∥ b)", "relative_intensity": 6, "raman_active": false, "kinetic_energy": "N 64%, O 35%", "motion": "stretches Tb–N"}, {"frequency_cm-1": 435, "symmetry": "Bg", "relative_intensity": null, "raman_active": true, "kinetic_energy": "N 70%, O 28%", "motion": "stretches Tb–N"}, {"frequency_cm-1": 475, "symmetry": "Bu (⊥ b)", "relative_intensity": 77, "raman_active": false, "kinetic_energy": "N 69%, O 25%", "motion": "stretches Tb–N"}, {"frequency_cm-1": 523, "symmetry": "Ag", "relative_intensity": null, "raman_active": true, "kinetic_energy": "O 55%, N 41%", "motion": "stretches Tb–O and Tb–N"}, {"frequency_cm-1": 612, "symmetry": "Ag", "relative_intensity": null, "raman_active": true, "kinetic_energy": "N 93%", "motion": "stretches Tb–N"}, {"frequency_cm-1": 616, "symmetry": "Bu (⊥ b)", "relative_intensity": 64, "raman_active": false, "kinetic_energy": "N 89%", "motion": "stretches Tb–N"}]}, "ground_state": {"method": "r²SCAN", "program": "our DFT code", "energy_above_hull_meV_per_atom": 2, "magnetic_order_without_4f_moments": "none"}, "notes_on_the_results": {"notes": ["The second strongest line, at 429 cm⁻¹, is 85% as strong as the strongest, so a small error could make them change places.", "The Born charges, as means over directions and each element's atoms, are 3.76 for Tb, −2.89 for O, −3.58 for N and −2.40 for Se. A line's dipole needn't follow from the mean Born charges, since their principal values run from 2.74 to 5.10 for Tb, from −4.41 to −3.03 for N and from −2.92 to −1.68 for Se."]}, "run_times": {"this_property": ["Our DFT code, r²SCAN DFPT Γ-point phonons, permittivity and Born charges with their ground state (14 atoms, 60 k-points, 768-point k-mesh for the field's response in a reduced basis): 24 min on 16 vCPUs (AMD EPYC)."]}}